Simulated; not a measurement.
{"formula": "AgBi5Nb4O18", "space_group": "Cm", "property": "electric field gradients and quadrupole couplings", "method": {"name": "r²SCAN", "program": "dft", "known_error": "In our tests on 74 crystals, 83 quadrupole couplings of various elements lay typically 10% from the measured ones, and within 25% four times in five, though small ones can be far off."}, "notes": ["The gradients are for atoms at rest. Vzz is the tensor's principal value of largest size. A coupling is the size of eQVzz/h, for the isotope's tabulated quadrupole moment Q (Stone, IAEA, INDC(NDS)-0833, 2021, and for Bi arXiv:2503.19488). A site's number counts its element's sites in the structure's order. The gradients are calculated with harder PAW data than usual, which can change the gradients at elements other than Bi by about a tenth.", "Spin–orbit coupling is left out, which can move the gradients at and beside Bi. In our tests it moved some heavy elements' by next to nothing, and Bi's in Bi₂Se₃ by over half.", "The remaining notes are on the crystal's structure and ground state.", "r²SCAN puts Cu's and Ag's filled d levels too high, so such a compound's gap is typically 0.8 to 1.5 eV too narrow, and can close.", "With spin–orbit coupling a gap in r²SCAN is usually too narrow, so it needn't be nearer the real one than the gap without."], "caution": "Some of these results are doubtful; see the notes after them.", "structure": {"cell": {"a": 5.502, "b": 25.062, "c": 5.548, "beta": 90.82}, "sites": [["Ag", "2a", 0.0002, 0, -0.0003], ["Bi", "2a", 0.4825, 0, 0.538], ["Bi", "4b", 0.0414, 0.3008, 0.5609], ["Bi", "4b", 0.4865, 0.2999, 0.0598], ["Nb", "4b", 0.0022, 0.0837, 0.4867], ["Nb", "4b", 0.5, 0.0849, 0.9927], ["O", "2a", 0.0877, 0, 0.4424], ["O", "2a", 0.4477, 0, 0.9347], ["O", "4b", 0.0815, 0.3434, 0.9502], ["O", "4b", 0.222, 0.0917, 0.1744], ["O", "4b", 0.2238, 0.4317, 0.2484], ["O", "4b", 0.2465, 0.2506, 0.2743], ["O", "4b", 0.2783, 0.2494, 0.7763], ["O", "4b", 0.2974, 0.4339, 0.7417], ["O", "4b", 0.3153, 0.0841, 0.6621], ["O", "4b", 0.4452, 0.343, 0.4717]], "relaxed_in": "r²SCAN", "starting_structure": "a calculated one from the Materials Project"}, "values": {"sites": {"Ag": {"Vzz_1e21_V_per_m2": -3.62, "asymmetry": 0.46}, "Bi1": {"Vzz_1e21_V_per_m2": 34.2, "asymmetry": 0.59, "Vzz_axis": "along b", "isotope": "209Bi", "quadrupole_coupling_size_MHz": 349, "highest_NQR_line_MHz": 56.5}, "Bi2": {"Vzz_1e21_V_per_m2": -43.2, "asymmetry": 0.43, "Vzz_axis": "at 13° to its shortest bond (to O)", "isotope": "209Bi", "quadrupole_coupling_size_MHz": 441, "highest_NQR_line_MHz": 72.4}, "Bi3": {"Vzz_1e21_V_per_m2": -44.4, "asymmetry": 0.55, "Vzz_axis": "at 20° to its shortest bond (to O)", "isotope": "209Bi", "quadrupole_coupling_size_MHz": 453, "highest_NQR_line_MHz": 73.6}, "Nb1": {"Vzz_1e21_V_per_m2": 5.94, "asymmetry": 0.26, "isotope": "93Nb", "quadrupole_coupling_size_MHz": 46.0, "highest_NQR_line_MHz": 7.62}, "Nb2": {"Vzz_1e21_V_per_m2": 3.63, "asymmetry": 0.43, "isotope": "93Nb", "quadrupole_coupling_size_MHz": 28.1, "highest_NQR_line_MHz": 4.61}, "O1": {"Vzz_1e21_V_per_m2": -3.29, "asymmetry": 0.74, "isotope": "17O", "quadrupole_coupling_size_MHz": 2.04, "highest_NQR_line_MHz": 0.563}, "O2": {"Vzz_1e21_V_per_m2": -3.81, "asymmetry": 0.5, "isotope": "17O", "quadrupole_coupling_size_MHz": 2.36, "highest_NQR_line_MHz": 0.676}, "O3": {"Vzz_1e21_V_per_m2": 2.44, "asymmetry": 0.52, "isotope": "17O", "quadrupole_coupling_size_MHz": 1.51, "highest_NQR_line_MHz": 0.433}, "O4": {"Vzz_1e21_V_per_m2": 0.87, "asymmetry": 0.53, "isotope": "17O", "quadrupole_coupling_size_MHz": 0.541, "highest_NQR_line_MHz": 0.155}, "O5": {"Vzz_1e21_V_per_m2": 1.91, "asymmetry": 0.74, "isotope": "17O", "quadrupole_coupling_size_MHz": 1.18, "highest_NQR_line_MHz": 0.326}, "O6": {"Vzz_1e21_V_per_m2": -3.87, "asymmetry": 0.84, "isotope": "17O", "quadrupole_coupling_size_MHz": 2.4, "highest_NQR_line_MHz": 0.651}, "O7": {"Vzz_1e21_V_per_m2": -3.56, "asymmetry": 0.91, "isotope": "17O", "quadrupole_coupling_size_MHz": 2.21, "highest_NQR_line_MHz": 0.593}, "O8": {"Vzz_1e21_V_per_m2": -1.44, "asymmetry": 0.58, "isotope": "17O", "quadrupole_coupling_size_MHz": 0.892, "highest_NQR_line_MHz": 0.253}, "O9": {"Vzz_1e21_V_per_m2": -3.34, "asymmetry": 0.09, "isotope": "17O", "quadrupole_coupling_size_MHz": 2.07, "highest_NQR_line_MHz": 0.62}, "O10": {"Vzz_1e21_V_per_m2": -2.65, "asymmetry": 0.35, "isotope": "17O", "quadrupole_coupling_size_MHz": 1.64, "highest_NQR_line_MHz": 0.481}}}, "ground_state": {"method": "r²SCAN", "program": "dft", "energy_above_hull_meV_per_atom": 10, "magnetic_order": "none"}, "notes_on_the_results": {"notes": ["By Löwdin's projections, Bi1's p orbital along the axis of Vzz holds 0.47 electrons, and the two across it 0.54 each on average; Bi2's p orbital along the axis of Vzz holds 0.61 electrons, and the two across it 0.50 each on average; Bi3's p orbital along the axis of Vzz holds 0.61 electrons, and the two across it 0.50 each on average. These counts move charge from anions to cations, so they compare only between sites with like neighbours, and to about 0.03 electron. In our tests an imbalance of under 0.2 electron followed the gradient poorly.", "Where the asymmetry is near 1, Vzz's sign and axis say little."]}, "run_times": {"this_property": ["r²SCAN single point with electric field gradients (28 atoms, 100 k-points, 800 eV cutoff): 64 s on 16 vCPUs (AMD EPYC).", "r²SCAN single point (28 atoms, 100 k-points): 35 s on 16 vCPUs (AMD EPYC).", "Together these used 26 vCPU-minutes."]}}